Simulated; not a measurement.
{"formula": "MnSc2O4", "space_group": "Fd-3m", "property": "infrared spectrum", "method": {"name": "r²SCAN+U (U = 1.7 eV on Mn), from the harmonic vibrations at Γ and the Born charges, with those charges from Berry phases, and with the electronic permittivity in HSE06", "program": "dft", "known_error": "In our tests of r²SCAN on 200 measured infrared and Raman lines of 41 crystals, half of the frequencies were within 1.6% and nine in ten within 7%, soft ones worst, but no intensity was compared with a measurement; none of those tests was on a magnet."}, "notes": ["In our tests HSE06's electronic permittivity was 5% below the measured one in MnO, and 7 to 25% below PBEsol+U's in four oxides.", "By symmetry, the optical modes are A1g + Eg + 3T2g, seen in Raman spectra alone; 4T1u, seen in infrared spectra alone; and 2A2u + 2Eu + T1g + 2T2u, seen in neither.", "Only a few kinds of bond are examined in naming a mode's motion, so it may also stretch others.", "The lines are at their harmonic, transverse frequencies. Stability away from Γ wasn't calculated. Intensities are areas, averaged over directions and for a mole of the formula as it's written. A relative one has the largest as 100, and is null where symmetry forbids the line. Only the main shares of the kinetic energy are given.", "The remaining notes are on the crystal's structure and ground state.", "In our tests on oxides of divalent Mn or Ni, the gap in r²SCAN with a U was mostly too narrow, by up to 1.8 eV.", "r²SCAN+U can choose the wrong magnetic order, or give one to a crystal that really has none."], "structure": {"origin_choice": 2, "cell": {"a": 8.842}, "sites": [["Mn", "8a", 0.125, 0.125, 0.125], ["Sc", "16d", 0.5, 0.5, 0.5], ["O", "32e", 0.2614, 0.2614, 0.2614]], "relaxed_in": "r²SCAN+U (U = 1.7 eV on Mn)", "starting_structure": "a calculated one from the Open Quantum Materials Database"}, "values": {"infrared_active_lines": 4, "strongest_line_cm-1": 323, "its_intensity_km_per_mol": 4961, "total_intensity_km_per_mol": 6403, "highest_polar_longitudinal_frequency_cm-1": 684, "lines": [{"frequency_cm-1": 129, "symmetry": "T2u", "relative_intensity": null, "raman_active": false, "kinetic_energy": "Sc 87%"}, {"frequency_cm-1": 183, "symmetry": "T2g", "relative_intensity": null, "raman_active": true, "kinetic_energy": "Mn 95%"}, {"frequency_cm-1": 189, "symmetry": "T1u", "relative_intensity": 2, "raman_active": false, "kinetic_energy": "Mn 61%, Sc 26%"}, {"frequency_cm-1": 265, "symmetry": "Eu", "relative_intensity": null, "raman_active": false, "kinetic_energy": "Sc 100%"}, {"frequency_cm-1": 323, "symmetry": "T1u", "relative_intensity": 100, "raman_active": false, "kinetic_energy": "O 52%, Sc 46%", "motion": "stretches Sc–O"}, {"frequency_cm-1": 347, "symmetry": "T2u", "relative_intensity": null, "raman_active": false, "kinetic_energy": "O 87%", "motion": "stretches Sc–O"}, {"frequency_cm-1": 360, "symmetry": "T1g", "relative_intensity": null, "raman_active": false, "kinetic_energy": "O 100%", "motion": "stretches Sc–O"}, {"frequency_cm-1": 381, "symmetry": "T1u", "relative_intensity": 0, "raman_active": false, "kinetic_energy": "O 46%, Sc 44%"}, {"frequency_cm-1": 383, "symmetry": "Eg", "relative_intensity": null, "raman_active": true, "kinetic_energy": "O 100%", "motion": "stretches Sc–O"}, {"frequency_cm-1": 437, "symmetry": "T2g", "relative_intensity": null, "raman_active": true, "kinetic_energy": "O 95%", "motion": "stretches Mn–O and Sc–O"}, {"frequency_cm-1": 445, "symmetry": "Eu", "relative_intensity": null, "raman_active": false, "kinetic_energy": "O 100%", "motion": "stretches Sc–O"}, {"frequency_cm-1": 488, "symmetry": "T1u", "relative_intensity": 27, "raman_active": false, "kinetic_energy": "O 59%, Sc 41%", "motion": "stretches Sc–O"}, {"frequency_cm-1": 510, "symmetry": "A2u", "relative_intensity": null, "raman_active": false, "kinetic_energy": "Sc 94%"}, {"frequency_cm-1": 558, "symmetry": "T2g", "relative_intensity": null, "raman_active": true, "kinetic_energy": "O 100%", "motion": "stretches Sc–O"}, {"frequency_cm-1": 573, "symmetry": "A2u", "relative_intensity": null, "raman_active": false, "kinetic_energy": "O 94%", "motion": "stretches Sc–O and Mn–O"}, {"frequency_cm-1": 629, "symmetry": "A1g", "relative_intensity": null, "raman_active": true, "kinetic_energy": "O 100%", "motion": "stretches Mn–O and Sc–O"}]}, "ground_state": {"method": "r²SCAN+U", "program": "dft", "energy_above_hull_meV_per_atom": 0, "magnetic_order": "antiferromagnetic"}, "notes_on_the_results": {"notes": ["The Born charges, as means over directions and each element's atoms, are 2.34 for Mn, 3.67 for Sc and −2.42 for O. A line's dipole needn't follow from the mean Born charges, since their principal values run from 3.16 to 4.70 for Sc. A flat surface's strongest phonon polariton, at which the permittivity is −1, lies at 636 cm⁻¹."]}, "run_times": {"this_property": ["r²SCAN+U finite-difference Γ-point phonons with their ground state (14 atoms, 4×4×4 k-mesh, spin-polarised): 57 s on 16 vCPUs (AMD EPYC).", "r²SCAN+U single point with Berry-phase polarisation, 5 runs (14 atoms, 4×4×4 k-mesh, spin-polarised): 13 to 25 s each on 4 vCPUs (AMD EPYC), summing to 1.8 min.", "HSE06 single point (14 atoms, 16 k-points, spin-polarised): 12 s on 16 vCPUs (AMD EPYC).", "HSE06 DFPT permittivity and Born charges with their ground state (14 atoms, 16 k-points, further k-points of its own for the field's response, spin-polarised): 2.0 min on 16 vCPUs (AMD EPYC).", "Together these used 58 vCPU-minutes."]}}